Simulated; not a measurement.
{"conductor": "IrAl (CsCl type)", "boundary": "Σ5 (210)[001] symmetric tilt boundary", "disorientation_deg": 36.9, "series": ["The resistance of grain boundaries in IrAl (CsCl type): symmetric tilt about [001]", "The resistance of grain boundaries in IrAl (CsCl type): symmetric tilt about [11-2]", "The resistance of grain boundaries in IrAl (CsCl type): the misorientation of the (310) twin, on other planes through [001]", "The resistance of the Σ5 (210)[001] symmetric tilt boundary in cubic conductors"], "method": "Landauer transmission at zero bias between two semi-infinite perfect crystals, from plane-wave PAW DFT in our DFT code, in r²SCAN, PBEsol, LAK (the meta-GGA of Lebeda, Aschebrock and Kümmel) and PBEsol+SOC (with spin–orbit coupling), all on one structure. The junction's potential comes from a slab of 138 atoms, with about 15 Å or more of each crystal, k-points that span 38 Å or more, a Gaussian smearing of 0.1 eV and no search for lower electronic states. The program then solved that slab again with Fermi–Dirac occupations at 300 K, on k-points that it chose for an error of 1% in the resistance (610 inequivalent ones in r²SCAN, where the table of runs counts the first run's). Each crystal's potential comes from a bulk run of its own. The plane waves fade out smoothly around 570 eV in r²SCAN, 330 eV in PBEsol, 570 eV in LAK and 330 eV in PBEsol+SOC. The conductance per area, G, is averaged over the electrons' energies at 300 K, with the atoms at rest, and is summed over 1,278 inequivalent k-points in r²SCAN, which the program refined. With G₁ and G₂ the perfect crystals' ballistic conductances, the specific resistance is 1/G − (1/G₁ + 1/G₂)/2, a formula that takes the arriving electrons' directions to be randomised. 1 fΩ m² is 10⁻¹⁵ Ω m².", "structure_found_by": "The clean boundary is flat, ordered and at 0 K. 720 trials on interatomic potentials, ranked by the learned potential PET-MAD, proposed its forms, at the crystal's own composition. r²SCAN relaxed the best in a periodic bicrystal, whose boundaries are about 12 Å apart, and this is the lowest that ended soundly, or the simplest that ties with it. It was then set between two perfect crystals at r²SCAN's lattice, which were held at the offset of that bicrystal's grains, and r²SCAN relaxed the 17 Å between them again, in a slab with about 7 Å or more of each.", "tests": "On 15 ordered grain boundaries in 11 conductors, 25 Å of each crystal in the slab changed the resistance by at most 0.5%. Relaxing a region about 10 Å thicker around each of those boundaries changed its resistance by at most 2%. As a second code, SIESTA with TBtrans repeated 200 of our smaller ordered boundaries in PBEsol, on the same structures and by the same formula. Of those, 95 had a guest, and 183 were drawn at random. It gave no result on 2 more. Our DFT code's whole resistance differed from SIESTA's by a median 1.3%, and by at most 20%.", "lab_check": "We found no usable measurement of the resistance of a boundary or fault in such a compound. On elemental metals' clean boundaries this method missed its lab check, as in earlier studies, since real polycrystals resisted up to several times as much.", "doubts": ["Some of these results are doubtful; see the notes after them."], "results": {"r²SCAN": {"specific_resistance_fOhm_m2": 10.2, "conductance_per_fOhm_m2": 0.07469, "perfect_crystal's_ballistic_conductance_per_fOhm_m2": 0.312, "percent_of_channels_reflected": 76.1, "program's_estimate_of_the_k_sum's_error_in_the_conductance_percent": 0.8}, "PBEsol": {"specific_resistance_fOhm_m2": 8.42, "conductance_per_fOhm_m2": 0.08725, "perfect_crystal's_ballistic_conductance_per_fOhm_m2": 0.329, "percent_of_channels_reflected": 73.5, "program's_estimate_of_the_k_sum's_error_in_the_conductance_percent": 0.7}, "LAK": {"specific_resistance_fOhm_m2": 13.9, "conductance_per_fOhm_m2": 0.05733, "perfect_crystal's_ballistic_conductance_per_fOhm_m2": 0.282, "percent_of_channels_reflected": 79.7, "program's_estimate_of_the_k_sum's_error_in_the_conductance_percent": 0.8}, "PBEsol+SOC": {"specific_resistance_fOhm_m2": 9.19, "conductance_per_fOhm_m2": 0.08059, "perfect_crystal's_ballistic_conductance_per_fOhm_m2": 0.311, "percent_of_channels_reflected": 74.1, "program's_estimate_of_the_k_sum's_error_in_the_conductance_percent": 0.8}}, "range_across_methods_as_percent_of_their_mean": 52.5, "resistivity_that_one_such_boundary_across_a_line_every_10_nm_would_add_uOhm_cm": {"r²SCAN": 102, "PBEsol": 84.2, "LAK": 139, "PBEsol+SOC": 91.9}, "copper_calculated_likewise": {"boundary": "Σ5 (210)[001] symmetric tilt boundary", "specific_resistance_fOhm_m2": {"r²SCAN": 0.142, "PBEsol": 0.14, "LAK": 0.146}, "this_boundary's_over_that": {"r²SCAN": 72, "PBEsol": 60, "LAK": 95}}, "the_boundary": {"about": "In r²SCAN, for the clean boundary in the periodic bicrystal. A bond joins unlike atoms within 3.24 Å. An atom is disturbed if its neighbours lie, as a root mean square, over a tenth of the shortest bond from their places in either grain.", "lattice_constants_A": [2.994, 2.994, 2.994], "energy_J_m2": 1.475, "excess_volume_A3_per_A2": 0.44, "repeat's_area_A2": 40.1, "the_boundary's_plane_is": "no mirror or glide plane", "disturbed_atoms_per_nm2": 42.4, "net_bonds_missing_per_nm2": 10.0, "shortest_distances_A": {"bicrystal": {"Al–Al": 2.71, "Al–Ir": 2.41, "Ir–Ir": 2.64}, "bulk": {"Al–Al": 2.99, "Al–Ir": 2.59, "Ir–Ir": 2.99}}}, "its_electrons": {"method": "r²SCAN", "percent_reflected_at_0.15_eV_below_the_Fermi_level_at_it_and_0.15_eV_above": [78, 76, 75], "least_and_most_Bader_charge_e": {"between_the_crystals": {"Ir": [-2.62, -1.9], "Al": [1.79, 2.33]}, "in_the_lower_crystal": {"Al": 2.33, "Ir": -2.33}}}, "structure": {"repeat_in_the_plane_A": [[5.9872, 0.0, 0.0], [2.9936, 6.6939, 0.0]], "lower_crystal": {"fills_the_heights_below_A": 3.052, "vectors_A": [[2.9936, 0.0, 0.0], [0.0, 6.6939, 0.0], [0.0, -2.6776, 1.3388]], "atoms_A": [["Ir", 4.49, 2.134, 6.064], ["Al", 5.987, 1.464, 8.072]]}, "atoms_between_A": [["Ir", 1.497, 0.807, 3.392], ["Ir", 4.49, 0.807, 3.391], ["Al", 2.995, 2.817, 4.064], ["Al", 5.986, 2.817, 4.064], ["Ir", 4.49, 4.823, 4.72], ["Ir", 7.484, 4.82, 4.715], ["Al", 2.994, 0.146, 5.395], ["Al", 5.987, 0.146, 5.395], ["Ir", 4.49, 2.157, 6.053], ["Ir", 1.497, 2.163, 6.053], ["Al", 2.996, 4.16, 6.782], ["Al", 5.984, 4.16, 6.782], ["Ir", 7.484, 6.182, 7.358], ["Ir", 4.49, 6.192, 7.362], ["Al", 2.985, 1.519, 8.098], ["Al", 5.996, 1.519, 8.098], ["Ir", 4.49, 3.501, 8.734], ["Ir", 7.484, 3.51, 8.751], ["Al", 5.996, 5.556, 9.403], ["Al", 2.985, 5.556, 9.403], ["Ir", 4.49, 0.895, 10.007], ["Ir", 1.497, 0.85, 10.02], ["Al", 6.023, 2.777, 11.076], ["Al", 2.957, 2.777, 11.076], ["Ir", 4.49, 4.826, 11.279], ["Ir", 7.484, 4.89, 11.341], ["Al", 4.49, 0.714, 12.399], ["Ir", 1.497, 0.647, 12.653], ["Al", 5.932, 5.27, 13.254], ["Al", 3.049, 5.27, 13.254], ["Ir", 4.49, 3.132, 13.773], ["Ir", 1.497, 3.284, 13.814], ["Al", 2.957, 1.28, 14.547], ["Al", 6.024, 1.28, 14.547], ["Ir", 7.484, 5.97, 15.214], ["Ir", 4.49, 5.948, 15.268], ["Al", 2.996, 3.908, 15.784], ["Al", 5.985, 3.908, 15.784], ["Ir", 4.49, 1.916, 16.546], ["Ir", 1.497, 1.931, 16.571], ["Al", 2.985, 6.59, 17.218], ["Al", 5.995, 6.59, 17.218], ["Ir", 4.49, 4.575, 17.875], ["Ir", 7.484, 4.574, 17.885], ["Al", 2.998, 2.579, 18.546], ["Al", 5.982, 2.579, 18.546], ["Ir", 1.497, 0.56, 19.222], ["Ir", 4.49, 0.561, 19.219], ["Al", 2.994, 5.235, 19.88], ["Al", 5.987, 5.235, 19.88]], "upper_crystal": {"fills_the_heights_above_A": 20.224, "vectors_A": [[-2.9936, 0.0, 0.0], [0.0, -6.6939, 0.0], [0.0, 2.6776, 1.3388]], "atoms_A": [["Ir", 4.49, 4.56, 17.881], ["Al", 2.994, 5.23, 19.89]]}}, "notes_on_the_results": {"doubts": ["In the transmission's longer slab r²SCAN leaves a force of 0.27 eV/Å on a relaxed atom."]}, "run_times": ["r²SCAN relaxation between two leads, in our DFT code (90 atoms): 14 s on one H200.", "r²SCAN transmission in our DFT code (138 atoms): 3,236 s on one H200.", "PBEsol transmission in our DFT code (138 atoms): 903 s on one H200.", "LAK transmission in our DFT code (138 atoms): 4,292 s on one H200.", "PBEsol+SOC transmission in our DFT code (138 atoms): 6,438 s on one H200."]}